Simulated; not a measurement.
{"formula": "YCuGa6", "space_group": "P4/mmm", "property": "relaxed structure and formation energy", "method": {"name": "r²SCAN", "program": "dft", "known_error": "On alloys and other crystals with few anions or none in our tests, it missed measured formation enthalpies by 0.05 eV per atom and volumes by 1.5% on average. Its competing phases and elements may have used any of our builds. Put on one zero, their energies agreed within 0.13 meV per atom in nine of ten, but about one magnetic run in fifty ended in another state."}, "notes": ["A learned potential took the relaxation's first steps, and DFT finished it. No distortion of lower symmetry was looked for, except any that an order of spins or orbitals brings, so the crystal may be unstable against one.", "The hull is built from a list of measured and predicted phases of these elements, in the same method. Most of those were relaxed by a learned potential and then loosely by DFT, which in a few left the potential's cell as it was.", "In our tests the cohesive energies of 22 transition metals missed by 0.4 eV per atom on average, and a compound carries its elements' errors in proportion.", "The states at the Fermi level are averaged over about 0.1 eV.", "A label such as Ga1 counts that element's sites, in the structure's order.", "The formation energy is relative to hcp Y (ferromagnetic in r²SCAN, unlike the real metal; the moments lower that metal by about 40 meV per Y atom), fcc Cu and α-Ga.", "Our list of phases has no other structure of this formula, so none was compared."], "structure": {"cell": {"a": 4.346, "c": 7.551}, "sites": [["Y", "1a", 0, 0, 0], ["Cu", "1b", 0, 0, 0.5], ["Ga", "2h", 0.5, 0.5, 0.1567], ["Ga", "4i", 0, 0.5, 0.3302]], "relaxed_in": "r²SCAN", "before_relaxation": {"source": "a calculated one from the Alexandria database", "space_group": "P4/mmm", "cell": {"a": 4.388, "c": 7.7}, "sites": [["Y", "1a", 0, 0, 0], ["Cu", "1b", 0, 0, 0.5], ["Ga", "2h", 0.5, 0.5, 0.1554], ["Ga", "4i", 0, 0.5, 0.3294]]}}, "values": {"formation_energy_eV_per_atom": -0.316, "energy_above_hull_meV_per_atom": 23, "cohesive_energy_eV_per_atom": 3.45, "band_gap_eV": 0.0, "states_at_fermi_level_per_eV_per_atom": 0.17, "unenhanced_sommerfeld_coefficient_mJ_per_K2_per_mol_of_atoms": 0.39, "density_g_per_cm3": 6.64, "volume_Å3_per_atom": 17.83, "magnetic_order": "none", "dimensions_of_bonding": 3, "is_polar": false, "nearest_neighbours_Å": {"Ga–Ga": 2.37, "Cu–Ga": 2.52, "Y–Ga": 3.29}, "neighbours": {"Y": "16 Ga (8 at 3.29 and 8 at 3.31 Å)", "Cu": "8 Ga at 2.52 Å [cube]", "Ga1": "5 Ga (1 at 2.37 and 4 at 2.54 Å) and 4 Y at 3.29 Å", "Ga2": "2 Cu at 2.52 Å, 7 Ga (2 at 2.54, 1 at 2.56 and 4 at 3.07 Å) and 2 Y at 3.31 Å"}, "shortest_distances_of_other_pairs_Å": {"Y–Cu": 3.78}, "lowest_mixture_of_other_formulas": [{"formula": "YGa6", "space_group": "P4/nbm", "share_of_atoms": 0.525, "formation_energy_eV_per_atom": -0.345, "structure_is_from": "the Materials Project"}, {"formula": "YCuGa3", "space_group": "I4mm", "share_of_atoms": 0.25, "formation_energy_eV_per_atom": -0.542, "structure_is_by_analogy": true}, {"formula": "CuGa2", "space_group": "Fm-3m", "share_of_atoms": 0.225, "formation_energy_eV_per_atom": -0.099, "structure_is_by_analogy": true}], "energy_above_that_mixture_meV_per_atom": 23}, "notes_on_the_results": {"notes": ["The CuGa₂ in the mixture lies 21 meV per atom below a measured form, which is in space group P4/mmm (COD 1524302).", "The relaxed crystal is itself among the listed phases, one from Alexandria.", "No moments survive from a start with parallel spins.", "Its electrons could fill whole bands, but these overlap the next by at least 1.32 eV."]}, "run_times": {"relaxation_and_ground_state": ["The learned potential PET-MAD, first guess at the structure, which DFT may not use (8 atoms): 17 s on 4 vCPUs (AMD EPYC).", "r²SCAN single point, 4 runs (8 atoms): from 6 s (216 k-points, light settings) to 12 s (640 k-points) on 4 vCPUs (AMD EPYC), summing to 39 s.", "r²SCAN relaxation (8 atoms, 294 k-points, 5 steps): 18 s on 4 vCPUs (AMD EPYC).", "r²SCAN single point with band energies (8 atoms, 300 k-points, bands at 160 k-points): 16 s on 4 vCPUs (AMD EPYC).", "Together these used 6.0 vCPU-minutes."]}}